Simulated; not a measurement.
{"film": "amorphous Ga–Zn oxide (Ga:Zn = 1:5)", "defect": "one added H", "method": "Plane-wave PAW DFT in VASP 6.6.1, with the potentials In_d, Ga_d_GW, Zn, O and H, at 450 eV, in a periodic amorphous cell of about 72 metal atoms, made self-consistent at the one k-point (¼, ¼, ¼). Each run begins with a rough one in PBEsol, which in a charged cell gives a BRMIX warning, as it starts from neutral atoms. Every run is a single point at a structure that r²SCAN relaxed in our DFT code, in a cell that a learned potential had quenched. A defect's structure is a minimum from a search about one site. It needn't be the lowest there, nor its charge the stable one. The cell has one defect for about 100 O, and a uniform background cancels any charge. Its O are matched to the perfect film's by the least movement, which also names any vacant site, and a distance from the defect is from the nearest of that site and its H. r²SCAN and LAK are meta-GGAs, and HSE06 is a screened hybrid. A quadrupole coupling, as NMR sees it, is C_Q = eQV_zz/h, where V_zz is the largest principal value in size of the electric field gradient at the nucleus, with the atoms at rest and no spin. η is that tensor's asymmetry, from 0 to 1, and near 1 the sign of C_Q means little. Q is 2.85783 for ²H, −25.58 for ¹⁷O, 772 for ¹¹⁵In, 107 for ⁷¹Ga and 122 for ⁶⁷Zn, in mb (Pyykkö, Mol. Phys. 116, 1328, 2018), the last good to 8%. The cores are frozen, so their polarisation is left out. The atoms described are any H, any hydroxyl's O, the nearest metal to any H on metal and, where electrons are trapped, the nearby metal or pair of metals whose spheres gain most s electrons in r²SCAN. Beside an H, those must also match the metals that hold the electrons in our DFT code. If that leaves no O or no metal, the most changed one is added, which is that within 4 Å whose 1s level the defect moves most, up or down. In, Ga and Zn count as bonded to O within 2.65, 2.35 and 2.5 Å, and to H within 2.45, 2.2 and 2.25, and H to O within 1.3.", "film's_making": "The film is modelled by 7 cubic, periodic and stoichiometric cells of 150 atoms, with no surface and no hydrogen of their own. A learned potential cooled each from a melt, at 30 K/ps from 1,900 to 700 K, at no pressure. Most compositions were cooled more slowly, but those like this one then tend to crystallise. 1 more of this film's cells was dropped for beginning to crystallise. r²SCAN relaxed the cells to zero pressure, though a cube keeps a shear stress of about 1 GPa, and aged them: it put a vacancy (neutral, and +2) or a proton at each O, or a hydride beside each metal atom, relaxed, undid that and relaxed again, and kept any form that was over 0.04 eV lower with no O–O or metal–metal bond. A wider search can still find lower ones. A sputtered or ALD film isn't made so, and its structure may differ.", "known_errors": "Against PySCF's r²SCAN with all electrons in 11 small molecules, the gradients at In, Ga and Zn were on average 10 to 12% too small with the usual potentials, and 2 to 4% with semicore ones, which free the next s and p shells. With either they were about 4% too small at O, and 3% too large at H. In four cells of amorphous InGaZnO₄, semicore potentials raised In's by 10%, Ga's by 9% and Zn's by 4%. No value here is corrected for that. In five defects' cells with the usual potentials, a cutoff of 600 eV or four k-points moved an element's in r²SCAN by under 1% on average. No larger cell was tried, and no second code has repeated a film.", "lab_check": "Against seven measured couplings of Zn, Ga and O in crystalline oxides and hydroxides, r²SCAN's median miss was 20%, which misses our bar of 15%, LAK's 20% and HSE06's 18%. r²SCAN's were 20 to 26% too small at three Ga, 43% at the one Zn, and up to 17% too large at three O. With semicore potentials, which we tried afterwards, its median miss was 18%. We found none at In or H, or in a film.", "series": "Quadrupole couplings: added H atoms in amorphous Ga–Zn oxide (Ga:Zn = 1:5)", "cell": {"name": "cell 2, site 142", "atoms_with_no_defect": "Ga12 Zn60 O78", "side_Å": 12.43, "film's_density_g/cm³": 5.27}, "charge": "−1", "hydrogen_is": "H on metal", "atoms_within_4_Å_of_the_defect_or_described_below,_by_their_numbers_in_this_cell,_xyz_in_Å": "H 150: 0.00 0.00 0.00; Zn 65: 0.93 -0.15 1.42; Zn 60: -1.48 0.45 -0.83; Zn 31: -1.75 -0.91 1.67; O 95: -0.88 2.02 -1.73; O 92: 1.89 -1.87 0.96; O 137: -2.73 0.40 0.63; O 76: -0.92 -2.61 0.98; O 120: -0.33 -0.43 2.93; O 81: 1.81 1.55 1.84; O 125: -2.31 -1.23 -1.60; O 143: 2.05 2.20 -1.13; Zn 19: -1.33 -2.82 -1.00; Zn 26: 2.88 -1.49 -0.76; O 78: 2.06 -0.77 -2.50; Ga 5: 0.47 3.12 -1.16; Zn 38: 1.96 1.06 -2.61; Zn 56: 3.11 1.60 0.36; Zn 36: 0.49 -1.61 -3.20; Ga 4: 0.79 -3.33 1.34; O 102: 0.19 -3.14 -1.98; Zn 16: 0.71 3.12 2.02; O 113: 3.92 -0.20 0.35", "about_this_form": ["This form came from a search for H on metal, which usually isn't the lowest at this charge: in r²SCAN a hydroxyl beside a metal–metal bond is often lower."], "nuclei": [{"nucleus": "²H of atom 150", "is": "an H on metal", "neighbours_(and_how_many_O_each_metal_has)": "Zn at 1.70 Å (3 O), Zn at 1.76 Å (3 O); nearest O at 2.80 and 2.83 Å", "C_Q_MHz": {"r²SCAN": 0.066, "LAK": 0.068, "HSE06": 0.07}, "η": {"r²SCAN": 0.1, "LAK": 0.1, "HSE06": 0.1}}, {"nucleus": "¹⁷O of atom 120", "is": "the most changed O within 4 Å", "neighbours_(and_how_many_O_each_metal_has)": "Zn at 1.96 Å (4 O), Zn at 1.97 Å (4 O), Zn at 1.99 Å (3 O), Zn at 2.02 Å (5 O)", "from_the_defect_Å": 2.98, "in_the_perfect_film": "Zn at 1.95 Å (4 O), Zn at 1.96 Å (4 O), Zn at 1.98 Å (4 O), Zn at 2.04 Å (4 O)", "moved_from_there_Å": 0.08, "in_the_perfect_film_in_r²SCAN": {"C_Q_MHz": 2.76, "η": 0.36}, "C_Q_MHz": {"r²SCAN": 2.74, "LAK": 2.59, "HSE06": 2.86}, "η": {"r²SCAN": 0.54, "LAK": 0.52, "HSE06": 0.54}}, {"nucleus": "⁶⁷Zn of atom 65", "is": "the nearest metal to an H on metal", "neighbours": "O at 1.96, 1.99 and 2.02 Å; H at 1.70 Å; nearest metal Zn at 2.80 Å", "from_the_defect_Å": 1.7, "in_the_perfect_film": "O at 1.95, 1.95, 1.96 and 2.08 Å; nearest metal Zn at 2.78 Å", "moved_from_there_Å": 0.8, "in_the_perfect_film_in_r²SCAN": {"C_Q_MHz": 21.1, "η": 0.41}, "C_Q_MHz": {"r²SCAN": -10.1, "LAK": -10.1, "HSE06": -10.2}, "η": {"r²SCAN": 0.65, "LAK": 0.63, "HSE06": 0.62}}], "other_atoms_within_4_Å": {"columns": "the atom (and its neighbours), its distance from the defect in Å, C_Q in MHz in the perfect film in r²SCAN, the same here in r²SCAN, LAK and HSE06, and η here in r²SCAN", "rows": ["Zn 60 (3 O and 1 H, was 4 O) 1.76 31.0 -22.3 -22.4 -23.1 0.46", "Zn 31 (4 O) 2.58 -18.5 -17.2 -17.5 -17.8 0.46", "O 95 (GaZn2) 2.80 -4.41 4.24 3.87 4.43 0.86", "O 92 (GaZn3) 2.83 4.29 2.91 2.79 3.00 0.86", "O 137 (GaZn2) 2.83 5.15 -4.56 -4.30 -4.76 0.87", "O 76 (GaZn3) 2.94 -2.88 -3.17 -3.04 -3.27 0.17", "O 81 (Zn4) 3.02 1.60 1.96 1.92 1.97 0.71", "O 125 (Zn4) 3.07 1.78 2.74 2.57 2.82 0.64", "O 143 (GaZn2) 3.21 4.71 4.61 4.30 4.77 0.52", "Zn 19 (4 O) 3.27 -25.7 -25.8 -25.9 -27.1 0.90", "Zn 26 (4 O) 3.33 -19.9 -19.3 -19.7 -20.4 0.45", "O 78 (Zn4) 3.33 1.48 1.64 1.52 1.69 0.35", "Ga 5 (4 O) 3.36 10.4 9.7 9.7 10.3 0.11", "Zn 38 (3 O) 3.43 58.9 58.9 59.7 59.5 0.31", "Zn 56 (4 O) 3.51 7.6 7.6 7.8 7.9 0.28", "Zn 36 (4 O) 3.61 27.0 27.0 27.5 27.5 0.37", "Ga 4 (4 O) 3.68 -17.0 -15.1 -15.0 -15.6 0.94", "O 102 (GaZn2) 3.72 4.03 4.00 3.76 4.15 0.75", "Zn 16 (4 O) 3.78 22.2 21.7 22.2 22.0 0.30", "O 113 (Zn4) 3.94 2.51 2.64 2.39 2.76 0.17"]}, "run_times": ["r²SCAN ground state, with core levels and field gradients, in VASP, 2 runs (150 to 151 atoms): 492 to 541 s each on 16 vCPUs (AMD EPYC).", "LAK ground state, with core levels and field gradients, in VASP (151 atoms): 460 s on 16 vCPUs (AMD EPYC).", "HSE06 ground state, with core levels and field gradients, in VASP (151 atoms): 4,053 s on 16 vCPUs (AMD EPYC)."]}